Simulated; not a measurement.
{"formula": "K2FeGeO4", "space_group": "I-4", "property": "effective masses", "method": {"name": "r²SCAN+U without spin–orbit coupling or phonons, as the bare bands' conductivity masses, averaged over each edge's carriers at 300 K", "program": "The DFT code and BoltzTraP2 26.3.1"}, "notes": ["A carrier's mass is the harmonic mean over directions.", "The distance to the next band is the least at one k-point, among the states within 0.1 eV of the edge.", "The moments are held in their order, which a real crystal may have lost at 300 K. Another order, even of nearly the same energy, can halve or double a heavy mass.", "Values are capped at 50 mₑ. A heavier mass is only rough, and the interpolation's noise can make it far too light.", "The magnetic cell is 4 times as large as the crystal's primitive cell. That folds the bands, so the next band can be the same one, brought from another wavevector.", "These masses can depend strongly on the U, and with the same U two codes differed by a quarter in one of our tests. Real carriers in such a crystal may hop as small polarons, which are left out.", "The remaining notes are on the crystal's structure and ground state.", "In our tests on oxides, the gap in r²SCAN with a U missed measured ones by 0.5 eV on average, and was about as often too wide as too narrow.", "r²SCAN+U can choose the wrong magnetic order, or give one to a crystal that really has none."], "caution": "Some of these results are doubtful; see the notes after them.", "structure": {"cell": {"a": 5.886, "c": 7.015}, "sites": [["K", "2a", 0, 0, 0], ["K", "2c", 0, 0.5, 0.25], ["Fe", "2b", 0, 0, 0.5], ["Ge", "2d", 0, 0.5, 0.75], ["O", "8g", 0.1277, 0.2866, 0.6094]], "relaxed_in": "r²SCAN+U (U = 2.5 eV on Fe)", "starting_structure": "a calculated one from the Alexandria database"}, "values": {"electron_mass_mₑ": 0.45, "electron_masses_by_direction_mₑ": {"in the ab plane": 0.44, "along c": 0.46}, "electron_density_of_states_mass_mₑ": 0.44, "effective_density_of_conduction_states_at_300_K_per_cm3": 7.3e+18, "distance_to_the_next_conduction_band_of_its_spin_eV": 0.91, "hole_mass_mₑ": "over 50", "hole_masses_by_direction_mₑ": {"in the ab plane": "over 50", "along c": "over 50"}, "hole_density_of_states_mass_mₑ": 36, "effective_density_of_valence_states_at_300_K_per_cm3": 5.4e+21, "distance_to_the_next_valence_band_of_its_spin_eV": 0.0}, "ground_state": {"method": "r²SCAN+U", "program": "dft", "energy_above_hull_meV_per_atom": 0, "magnetic_order": "antiferromagnetic"}, "notes_on_the_results": {"notes": ["Holes: 160 mₑ in the ab plane and 520 along c, with a harmonic mean of 210. Their density-of-states mass, with all bands and valleys, is 35.8 mₑ. Two bands of one spin meet at the edge, to within 5 meV.", "The remaining notes are on the crystal's structure and ground state.", "The lowest calculated mixture of competing phases rests on the fitted energy of Fe, with which that metal's compounds are usually off by 0.1 eV for each of its atoms, and seldom by over 0.3. Alloys and other metal-rich compounds of Fe are left out in r²SCAN+U, and one of them might lower the mixture."], "on_the_method": {"known_error": "We have no test on magnets or on bands as narrow as its holes', whose masses depend strongly on the functional and the U, and whose real carriers often hop as small polarons."}}, "run_times": {"this_property": ["r²SCAN+U single point with band energies, 7 runs (32 atoms, 128 k-points, spin-polarised): from 43 s (bands at 1 k-point) to 9.0 min (bands at 320 k-points) on 16 vCPUs (Intel Xeon), summing to 23 min.", "BoltzTraP2, band interpolation and Boltzmann transport (32 atoms, 6 bands, 126 irreducible k-points): 7 s on 4 vCPUs (AMD EPYC).", "Together these used 6.2 vCPU-hours."]}}